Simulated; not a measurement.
{"formula": "AgVF6", "space_group": "P4_2/mcm", "property": "band gap", "method": {"name": "HSE06, without phonons or spin–orbit coupling, but for the values that name the coupling", "program": "dft", "known_error": "In our tests on nine compounds of Cu with an early transition metal, HSE06 was usually too wide, by 0.3 eV on average, and in two such oxides of Ag it was within 0.25."}, "caution": "The crystal's structure or ground state is in some doubt; see the notes after the results.", "values": {"band_gap_eV": 2.51, "gap_type": "direct", "valence_top_at": "M", "conduction_bottom_at": "M", "least_direct_gap_eV": 2.51, "band_gap_with_spin_orbit_eV": 2.41}, "structure": {"cell": {"a": 4.79, "c": 9.139}, "sites": [["Ag", "2b", 0, 0, 0.25], ["V", "2c", 0.5, 0.5, 0], ["F", "4i", 0.236, 0.236, 0], ["F", "8o", 0.3128, 0.3128, 0.3624]], "relaxed_in": "r²SCAN", "starting_structure": "a guess, made by putting other elements into another crystal's structure, and relaxing or resizing it with learned potentials"}, "ground_state": {"method": "r²SCAN", "program": "dft", "energy_above_hull_meV_per_atom": 7, "band_gap_eV": 1.33, "magnetic_order": "none"}, "notes_on_the_results": {"notes": ["The gap with spin–orbit coupling is HSE06's, less the 0.10 eV that the coupling takes from the gap in r²SCAN on this structure.", "The remaining notes are on the crystal's structure and ground state.", "The crystal lies 7 meV per atom above another structure of this formula, one from Alexandria in space group R-3."]}, "run_times": {"this_property": ["HSE06 single point with band energies (16 atoms, 64 k-points, bands at 2 k-points): 33 s on 16 vCPUs (AMD EPYC).", "r²SCAN+SOC single point with band energies (16 atoms, 75 k-points, with a search for the band edges over many further k-points): 11 s on 16 vCPUs (AMD EPYC).", "Together these used 12 vCPU-minutes.", "Of these, the runs added for a study of the band edges with spin–orbit coupling (methods run: r²SCAN+SOC) used 2.9 vCPU-minutes.", "A calculation may also rest on runs that weren't added for it."]}}